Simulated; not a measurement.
{"formula": "Cu3PdO6", "space_group": "P2/m", "property": "relaxed structure and formation energy", "method": {"name": "r²SCAN", "program": "dft", "known_error": "On oxides and halides in our tests, it missed measured formation enthalpies by 0.07 eV per atom and volumes by 1% on average. Its competing phases and elements may have used any of our builds. Put on one zero, their energies agreed within 0.13 meV per atom in nine of ten, but about one magnetic run in fifty ended in another state."}, "notes": ["A learned potential took the relaxation's first steps, and DFT finished it. No distortion of lower symmetry was looked for, except any that an order of spins or orbitals brings, so the crystal may be unstable against one.", "The hull is built from a list of measured and predicted phases of these elements, in the same method. Most of those were relaxed by a learned potential and then loosely by DFT, which in a few left the potential's cell as it was.", "In our tests the cohesive energies of 22 transition metals missed by 0.4 eV per atom on average, and a compound carries its elements' errors in proportion.", "The states at the Fermi level are averaged over about 0.1 eV.", "A label such as Cu1 counts that element's sites, in the structure's order.", "The formation energy is relative to fcc Cu, fcc Pd (ferromagnetic in r²SCAN, unlike the real metal; the moments lower that metal by about 10 meV per Pd atom) and O₂ molecules.", "Our list of phases has no other structure of this formula, so none was compared.", "r²SCAN binds monovalent Cu in oxides too weakly against divalent Cu and the metal, by about 0.1 eV for each Cu atom in our test against measurement. So it makes Cu₂O unstable against CuO and Cu, though the real one is stable.", "Without a U, r²SCAN can turn an insulating oxide or halide with moments into a metal.", "r²SCAN can give a metal moments that are too large, or that the real one lacks, and can choose the wrong order."], "caution": "Some of these results are doubtful; see the notes after them.", "structure": {"cell": {"a": 5.831, "b": 3.021, "c": 6.056, "beta": 109.15}, "sites": [["Cu", "1a", 0, 0, 0], ["Cu", "1e", 0.5, 0.5, 0], ["Cu", "1f", 0, 0.5, 0.5], ["Pd", "1g", 0.5, 0, 0.5], ["O", "2m", 0.1262, 0, 0.3334], ["O", "2m", 0.2887, 0, 0.965], ["O", "2n", 0.402, 0.5, 0.662]], "relaxed_in": "r²SCAN", "before_relaxation": {"source": "a calculated one from the Alexandria database", "space_group": "Cmmm", "cell": {"a": 7.077, "b": 9.707, "c": 3.062}, "sites": [["Cu", "2a", 0, 0, 0], ["Cu", "4f", 0.25, 0.25, 0.5], ["Pd", "2b", 0.5, 0, 0], ["O", "4j", 0, 0.36, 0.5], ["O", "8p", 0.1913, 0.1297, 0]]}}, "values": {"formation_energy_eV_per_atom": -0.555, "energy_above_hull_meV_per_atom": 53, "cohesive_energy_eV_per_atom": 3.84, "band_gap_eV": 0.0, "states_at_fermi_level_per_eV_per_atom": 0.24, "unenhanced_sommerfeld_coefficient_mJ_per_K2_per_mol_of_atoms": 0.56, "density_g_per_cm3": 6.48, "volume_Å3_per_atom": 10.08, "magnetic_order": "ferromagnetic", "kind_of_order_is_decided_in_this_method": false, "net_moment_μB_per_formula_unit": 2.42, "dimensions_of_bonding": 3, "is_polar": false, "nearest_neighbours_Å": {"Cu–O": 1.76, "Pd–O": 1.98}, "neighbours": {"Cu1": "4 O (2 at 1.76 and 2 at 1.91 Å) [CuO₄ square, angles 86 to 94°]", "Cu2": "6 O (4 at 1.92 and 2 at 1.94 Å) [CuO₆ octahedron, angles 76 to 104°]", "Cu3": "6 O (4 at 2.08 and 2 at 2.22 Å) [CuO₆ octahedron, angles 74 to 106°]", "Pd": "6 O (4 at 1.98 and 2 at 2.08 Å) [PdO₆ octahedron, angles 79 to 101°]", "O1": "3 Cu (1 at 1.91 and 2 at 2.08 Å) and 1 Pd at 2.08 Å", "O2": "3 Cu (1 at 1.76 and 2 at 1.92 Å)", "O3": "2 Cu at 1.94 and 2.22 Å and 2 Pd at 1.98 Å"}, "shortest_distances_of_other_pairs_Å": {"Cu–Cu": 3.02, "Pd–Pd": 3.02, "Cu–Pd": 3.28}, "lowest_mixture_of_other_formulas": [{"formula": "Cu3O4", "space_group": "P2_1/c", "share_of_atoms": 0.622, "formation_energy_eV_per_atom": -0.668, "structure_is_by_analogy": true}, {"formula": "CuPd3O6", "space_group": "Cmmm", "share_of_atoms": 0.333, "formation_energy_eV_per_atom": -0.573, "structure_is_from": "OQMD"}, {"formula": "O2", "space_group": "C2/m", "share_of_atoms": 0.044, "formation_energy_eV_per_atom": -0.028, "structure_is_from": "the Materials Project"}], "energy_above_that_mixture_meV_per_atom": 53}, "notes_on_the_results": {"notes": ["In a separate calculation of its elastic constants at 0 K, a strain lowered the structure's energy, so it came out mechanically unstable. These values are for it undistorted.", "The crystal's relaxation moved far from the starting structure.", "The crystal's relaxation began in space group Cmmm with 10 atoms in the primitive cell, and didn't keep that symmetry.", "Through its 4 O, Cu1 shares corners with 8 Cu (Cu–O–Cu 116 to 126°) and 2 Pd. Through its 6 O, Cu2 shares edges with 2 Cu, and corners with 6 Cu (Cu–O–Cu 112 to 126°) and 4 Pd. Through its 6 O, Cu3 shares edges with 2 Cu and 4 Pd, and corners with 6 Cu (Cu–O–Cu 112 to 116°). Through its 6 O, Pd shares edges with 4 Cu and 2 Pd, and corners with 6 Cu.", "The magnetic order is undecided, since an order that lay near or below parallel spins in rougher runs has no final run on this structure.", "Its electrons could fill whole bands, but these overlap the next by at least 1.10 eV."]}, "run_times": {"relaxation_and_ground_state": ["The learned potential PET-MAD, first guess at the structure, which DFT may not use (10 atoms): 15 s on 4 vCPUs (Intel Xeon).", "r²SCAN single point, 11 runs (10 atoms): from 7 s (96 k-points, spin-polarised) to 20 s (288 k-points, spin-polarised, light settings) on 4 vCPUs, summing to 2.5 min.", "r²SCAN single point, 10 runs (spin-polarised): from 8 s (20 atoms, 144 k-points, light settings) to 37 s (20 atoms, 480 k-points) on 16 vCPUs, summing to 2.9 min.", "r²SCAN relaxation, 7 runs (spin-polarised): from 15 s (10 atoms, 384 k-points, 6 steps) to 27 s (10 atoms, 384 k-points, 11 steps) on 16 vCPUs (AMD EPYC), summing to 2.5 min.", "r²SCAN single point with band energies (10 atoms, 882 k-points, bands at 570 k-points, spin-polarised): 25 s on 16 vCPUs (AMD EPYC).", "Together these used 1.7 vCPU-hours."]}}